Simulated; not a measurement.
{"formula": "CuRu2O6", "space_group": "P4_2/mnm", "property": "surface energy and work function", "of": {"face": "(0 0 1)", "termination": "RuO2, with CuO2 at 1.54 Å beneath it as cut"}, "method": {"name": "r²SCAN on a slab", "program": "dft", "known_error": "In our r²SCAN tests on four faces of Fe and Ni, work functions were 0.25 to 1.0 eV too low, and Fe's mean surface energy matched measurement; other magnets' are untested."}, "notes": ["The slab was started in the crystal's magnetic order, and no other was tried at the face.", "The surface stress is rough: in our test on one face of a metal, it went from 0.8 to 1.9 N/m with the mesh and the thickness.", "The moments are sizes, for each element's outermost atoms, however deep those lie. Each is within a sphere whose radius is about 0.4 of its atom's shortest bond, so a change in that bond at the face changes the value by that alone.", "The cut breaks 19.4 Ru–O (1.92 to 1.94 Å) bonds per nm², for the two new faces together.", "The slab is bare and stoichiometric. A learned potential (PET-OMat) chose its cut and starting positions, from which r²SCAN relaxed it. A reconstruction may have been missed, and no other thickness was tried.", "The remaining notes are on the crystal's structure and ground state.", "Without a U, r²SCAN can turn an insulating oxide or halide with moments into a metal.", "r²SCAN can give a metal moments that are too large, or that the real one lacks, and can choose the wrong order."], "caution": "Some of these results are doubtful; see the notes after them.", "structure": {"cell": {"a": 4.546, "c": 9.036}, "sites": [["Cu", "2a", 0, 0, 0], ["Ru", "4e", 0, 0, 0.3313], ["O", "4f", 0.3133, 0.3133, 0], ["O", "8j", 0.3011, 0.3011, 0.3286]], "relaxed_in": "r²SCAN", "starting_structure": "a guess, made by putting other elements into another crystal's structure, and relaxing or resizing it with learned potentials", "slab": {"atoms": 72, "thickness_A": 18.1, "surface_cell": {"a": 6.43, "b": 6.43, "gamma": 90.0}}}, "values": {"surface_energy_J_per_m2": 1.16, "work_function_eV": 6.01, "tensile_surface_stress_averaged_over_directions_N_per_m": 1.3, "outer_atoms_move_out_from_slab_middle_A": {"Ru": -0.08, "O": {"least": 0.12, "greatest": 1.08}}, "moment_within_spheres_of_topmost_atoms_μB": {"Ru": 0.07, "Cu": 0.46}, "their_moment_within_spheres_in_the_crystal_μB": {"Ru": 1.1, "Cu": 0.7}}, "ground_state": {"method": "r²SCAN", "program": "dft", "energy_above_hull_meV_per_atom": 0, "magnetic_order": "ferrimagnetic"}, "notes_on_the_results": {"notes": ["Those differ slightly, which adds to the error of any difference between the runs, and can by itself fail a check.", "Relaxing moves O atoms by up to 1.6 Å, so the values are of a face that has rearranged, and may no longer end as it was cut.", "The remaining notes are on the crystal's structure and ground state.", "In its magnetic order, a distortion shifts atoms by up to 0.01 Å, which is averaged out in the structure that is given.", "The ground state leaves out spin–orbit coupling, which is strong on Ru, and can change or remove the moments, and with them the order and any gap."]}, "run_times": {"this_property": ["The learned potential PET-OMat, first guess at the structure, which DFT may not use (36 atoms): 12 s on 4 vCPUs (AMD EPYC).", "The learned potential PET-OMat, screening and relaxations of candidate slabs, 5 runs: from 17 s (at most 96 atoms) to 7.7 min (at most 144 atoms, 6 faces) on 16 vCPUs (AMD EPYC), summing to 18 min.", "r²SCAN relaxation in a fixed cell, 5 runs (spin-polarised, cell with vacuum): from 7.5 min (108 atoms, 16 k-points, 7 steps) to 12 min (108 atoms, 16 k-points, 9 steps) on 16 vCPUs (AMD EPYC), summing to 45 min.", "r²SCAN single point, 7 runs (spin-polarised): from 4.4 min (36 atoms, 648 k-points) to 9.3 min (108 atoms, 36 k-points, cell with vacuum) on 16 vCPUs (AMD EPYC), summing to 51 min.", "r²SCAN relaxation in a fixed cell, with its SCF unconverged, 2 runs (108 atoms, 16 k-points, spin-polarised, cell with vacuum): 2.4 to 3.6 h each on 16 vCPUs (AMD EPYC).", "r²SCAN relaxation in a fixed cell, 2 runs (108 atoms, 16 k-points, spin-polarised, cell with vacuum, 19 steps): 16 h each on 32 vCPUs (Intel Xeon).", "Together these used 1156 vCPU-hours.", "These runs were for 4 cuts of its faces together."]}}